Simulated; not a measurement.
{"material": "amorphous In₆₈Ga₃₂ oxide", "nominal_atomic_percent": {"Ga": 12.8, "In": 27.2, "O": 60.0}, "how_its_cells_were_made": "The learned potential PET-MAD-S 1.6 cooled 6 melts of about 100 atoms (starting temperature 3200 to 3800 K) at 72 to 250 K/ps, with its pressure corrected to DFT's, to 45% of their starting temperature, and then to 300 K in a few ps. VASP, in r²SCAN+rVV10 without spin, then relaxed each glass's atoms and volume at 0 K. Springs kept the hot anions from pairing. So fast a quench leaves more disorder than a real glass has, and the composition may really crystallise or unmix.", "cell": "Number 3 of 6. One cell's values scatter about the glass's.", "atoms_in_the_cell": {"Ga": 13, "In": 27, "O": 60}, "structure": {"method": "A learned potential's quench, last relaxed in r²SCAN+rVV10 by our DFT code.", "cubic_cell_side_angstrom": 10.926, "positions_angstrom": {"Ga": [[1.35, 2.55, 10.41], [0.61, 2.55, 7.0], [0.13, 0.1, 8.77], [0.31, 4.15, 4.85], [0.49, 5.26, 7.99], [2.22, 6.16, 5.72], [8.78, 0.74, 1.32], [7.38, 8.85, 0.49], [1.77, 8.99, 4.26], [10.24, 7.68, 5.15], [0.43, 2.49, 2.21], [4.75, 6.83, 0.11], [3.17, 1.51, 2.13]], "In": [[10.79, 0.42, 4.44], [5.7, 4.98, 4.99], [9.28, 3.37, 9.8], [2.61, 10.15, 7.08], [8.38, 5.89, 6.56], [8.17, 9.58, 6.39], [6.68, 3.66, 8.17], [5.3, 9.22, 8.64], [6.13, 2.9, 2.81], [7.67, 0.52, 9.03], [10.18, 8.28, 9.02], [10.26, 5.2, 1.5], [3.79, 9.22, 2.19], [6.25, 10.86, 3.69], [2.2, 9.96, 10.46], [7.55, 6.12, 10.15], [4.32, 3.93, 10.76], [3.26, 2.08, 4.95], [4.13, 1.79, 8.29], [7.54, 6.53, 2.89], [10.52, 8.76, 1.9], [1.74, 6.82, 10.62], [5.51, 0.6, 0.47], [5.19, 7.97, 5.39], [2.85, 4.87, 2.59], [4.35, 5.93, 7.93], [8.25, 2.21, 5.76]], "O": [[4.03, 8.58, 7.09], [10.19, 1.04, 2.45], [8.62, 4.7, 0.35], [1.63, 5.35, 4.18], [8.38, 8.0, 10.0], [3.43, 8.19, 0.33], [2.2, 2.97, 1.41], [3.85, 0.9, 6.5], [4.25, 3.7, 3.88], [1.31, 5.82, 1.42], [2.96, 2.8, 9.67], [1.14, 9.41, 8.53], [1.16, 0.97, 7.58], [3.6, 8.68, 4.15], [10.55, 3.89, 3.13], [9.43, 10.3, 8.5], [0.27, 3.45, 8.64], [0.86, 0.74, 10.36], [6.68, 10.34, 7.56], [7.18, 4.51, 3.33], [6.54, 7.22, 0.92], [1.82, 3.36, 5.9], [4.42, 5.42, 1.37], [10.84, 3.22, 0.43], [9.35, 7.02, 1.91], [4.24, 0.8, 3.48], [3.69, 10.6, 9.04], [1.63, 1.63, 3.46], [5.49, 7.27, 9.34], [3.39, 0.08, 0.94], [8.9, 6.57, 4.62], [6.03, 4.67, 9.89], [10.54, 5.19, 6.34], [4.77, 2.43, 1.27], [9.0, 0.27, 5.49], [3.41, 5.78, 9.91], [6.61, 1.78, 4.57], [0.53, 8.61, 10.9], [6.51, 10.06, 10.29], [1.56, 10.48, 5.3], [1.15, 7.66, 5.43], [7.3, 4.06, 6.11], [2.13, 5.85, 7.52], [5.78, 9.77, 1.91], [8.43, 5.02, 8.53], [7.09, 1.18, 1.92], [4.72, 3.78, 7.5], [6.78, 9.27, 4.87], [10.37, 9.16, 4.01], [5.75, 6.75, 3.8], [9.43, 7.95, 6.89], [6.36, 6.55, 6.71], [0.05, 6.34, 9.39], [1.61, 9.22, 2.44], [8.75, 9.81, 1.31], [8.79, 1.44, 10.55], [5.86, 1.76, 9.5], [8.3, 2.26, 7.98], [10.35, 2.51, 5.52], [4.03, 6.09, 5.78]]}}, "density": {"method": "The volume that VASP's r²SCAN+rVV10 gave after the learned potential's quench.", "known_error": "It was 4% from the measured density (root mean square) in 45 oxide glasses and dense films.", "g_per_cm3": 6.32}, "thermal_conductivity": {"method": "Calculated by the harmonic theory of Allen and Feldman, in r²SCAN+rVV10 without spin, by our plane-wave PAW DFT code. That relaxed the cell's atoms again at its volume, to 0.003 eV/Å, and found its force constants by perturbation theory, at 500 eV and Γ. They were interpolated to 4×4×4 wavevectors, with the long-ranged forces of the Born charges. A mode's diffusivity sums its couplings to the others by the heat flux, and we gave that sum's delta function a Gaussian's standard deviation of 1 meV, which is four spacings of the lower half of the modes. The modes have Bose–Einstein statistics, and the structure is frozen at every temperature. Anharmonicity, the long free paths of sound waves, any electrons' heat and a film's interfaces are left out.", "known_error": "It usually reads low, and it failed its check on films. For about 55 bulk oxide glasses at room temperature, it gave a median 0.8 of the measured value, and 0.65 to 1.1 for eight in ten. About a quarter of those were measured as diffusivities, which we multiplied by our own heat capacities. For 19 oxide and nitride films the median was 0.8 too, but that range was 0.5 to 1.6, and it predicted the changes between one laboratory's films no better than assuming none. In–Zn and In–Ga–Zn oxides read 0.45 to 0.75, and no oxide of Hf or Zr could be checked. Other temperatures are nearly unchecked, and the cold values can be much lower still, as Si₃N₄'s was at 100 K.", "at_300_k_w_per_m_k": 0.747, "along_x_y_and_z_at_300_k_w_per_m_k": [0.766, 0.735, 0.741], "by_temperature_w_per_m_k": {"100 K": 0.434, "150 K": 0.562, "200 K": 0.648, "250 K": 0.707, "300 K": 0.747, "400 K": 0.797, "500 K": 0.823, "600 K": 0.839}}, "dielectric_response": {"method": "Perturbation theory in r²SCAN+rVV10 by our DFT code, on a shifted 2×2×2 mesh, with the ions' part from the harmonic modes at Γ. One soft mode can dominate that part in a cell.", "known_error": "These weren't themselves checked against measurements. In 356 oxide cells both constants were a median 2% above those of a method in VASP, whose static constant erred by about 25% against measured oxides. That one was 1.6 to 1.8 times too high for five of nine films with much La or Zr, and only 0.4 to 0.6 of the four highest measured constants, those of Nb₂O₅, SrTa₂O₆, LaLuO₃ and a bismuth borate.", "electronic_dielectric_constant": 4.21, "static_dielectric_constant": 15.0, "mean_born_charges_e": {"Ga": 2.92, "In": 3.25, "O": -2.09}}, "notes_on_the_results": {"remarks": ["2 of the 6 melts showed Bragg peaks at first, and ended amorphous only when cooled again, faster."]}, "run_times": ["r²SCAN+rVV10 relaxation, perturbation theory with a field and Allen–Feldman sums in our DFT code (100 atoms): 820 s on 16 vCPUs (AMD EPYC)."]}